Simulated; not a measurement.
{"formula": "CdAl4O7", "space_group": "C2/c", "property": "quasiparticle band gap", "method": {"name": "G₀W₀ from r²SCAN, without phonons or spin–orbit coupling, but for the values that name the coupling", "program": "dft", "known_error": "In our tests on 25 oxides such as SnO₂, CaO and LaAlO₃, G₀W₀ from r²SCAN missed 12 measured band gaps by 0.4 eV on average, either way, and lay 0.3 above 13 edges of absorption."}, "notes": ["For the gap with spin–orbit coupling, each band edge is moved as the coupling moves it in r²SCAN.", "Excitons absorb light below this gap: by some tens of meV in a covalent semiconductor, by up to several tenths of an eV in an oxide, and by 1 to 4 eV where molecular ions or separate groups, such as NO₂⁻ or VO₄³⁻, hold them.", "The DFT code gives the quasiparticle levels, and our own scripts extrapolate them in plane waves and k-points and interpolate them onto a denser mesh of k-points.", "Coordinates of k are in the reciprocal axes of the conventional cell."], "caution": "Some of these results are doubtful; see the notes after them.", "structure": {"cell": {"a": 12.629, "b": 8.854, "c": 5.417, "beta": 105.39}, "sites": [["Cd", "4e", 0, 0.2101, 0.25], ["Al", "8f", 0.1226, 0.4383, 0.7388], ["Al", "8f", 0.1578, 0.0835, 0.8159], ["O", "4e", 0, 0.4712, 0.25], ["O", "8f", 0.1144, 0.0652, 0.0963], ["O", "8f", 0.1162, 0.2504, 0.648], ["O", "8f", 0.1962, 0.4461, 0.0715]], "relaxed_in": "r²SCAN", "starting_structure": "a calculated one from the Materials Project"}, "values": {"band_gap_eV": 6.13, "gap_type": "indirect, but nearly direct", "valence_top_at": "zone-boundary point k = (0.5, 0.5, 0)", "conduction_bottom_at": "Γ", "least_direct_gap_eV": 6.15, "least_direct_gap_at": "Γ", "numerical_error_eV": 0.09, "quasiparticle_weight_at_valence_top": 0.79, "quasiparticle_weight_at_conduction_bottom": 0.86, "gap_between_the_same_states_in_r²SCAN_eV": 3.82, "gap_between_the_same_states_with_bare_exchange_eV": 13.3, "band_gap_with_spin_orbit_eV": 6.13, "least_direct_gap_with_spin_orbit_eV": 6.15}, "ground_state": {"method": "r²SCAN", "program": "dft", "energy_above_hull_meV_per_atom": 20, "band_gap_eV": 3.8, "magnetic_order": "none"}, "notes_on_the_results": {"notes": ["Other k-points, in another valley or along a flat band, lie so near an edge in energy that whether the gap is direct is too close to tell. Taken at face value, the valence band is about as high at a point near k = (0, 0.5, 0) as at the zone-boundary point k = (0.5, 0.5, 0).", "In r²SCAN the valence-band top is at Γ, where G₀W₀'s band is too near its own top to tell which is higher.", "On 24 k-points, with the screening and the empty bands cut off at 100 eV, G₀W₀'s gap is an unconverged 5.60 eV. Extrapolating the mesh, from 9 and 24 points, changes that by −0.02 eV. Extrapolating the basis, by runs with harder PAW files and cutoffs of up to 260 eV on a coarser mesh, and by a remainder that is fitted to higher cutoffs in small cells, changes it by +0.54 eV. The numerical error is about ±0.09 eV, mostly from the basis.", "Spin–orbit coupling changes r²SCAN's gap by under 0.02 eV."]}, "run_times": {"this_property": ["G₀W₀@r²SCAN quasiparticle energies with their ground state, 4 runs (24 atoms): from 20 s (2 k-points, 737 bands, 100 eV screening cutoff) to 1.8 min (2 k-points, 1,511 bands, 165 eV screening cutoff) on 4 vCPUs (Intel Xeon), summing to 3.9 min.", "G₀W₀@r²SCAN quasiparticle energies with their ground state, 2 runs (24 atoms): 40 s (24 k-points, 737 bands, 100 eV screening cutoff) and 67 s (2 k-points, 2,886 bands, 260 eV screening cutoff) on 16 vCPUs (Intel Xeon).", "r²SCAN single point with band energies (24 atoms, 36 k-points, bands at 9 k-points): 12 s on 4 vCPUs (Intel Xeon).", "r²SCAN+SOC single point with band energies (24 atoms, 36 k-points, with a search for the band edges over many further k-points): 26 s on 16 vCPUs (Intel Xeon).", "Together these used 52 vCPU-minutes."]}}